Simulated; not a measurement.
{"formula": "CsMgH3", "space_group": "R-3m", "property": "dielectric response", "method": {"name": "r²SCAN perturbation theory, at 0 K", "program": "dft", "known_error": "In our tests against measurements, in r²SCAN, electronic permittivities of main-group and closed-shell compounds were typically 4% too high (65 crystals), and static ones under 20 were 4% off (85, mostly measured at room temperature)."}, "notes": ["The indices and the reflectance, at normal incidence, hold well below the gap and above the vibrations, and the polarisability is by Clausius and Mossotti's relation. A single permittivity is a mean over directions, and the single index and the reflectance follow from the mean electronic permittivity. The principal indices are listed lowest first, and the birefringence is their spread.", "Tensors have x along a and y in the plane of a and b, and a Born tensor is that of the atom at its site's listed position, with a row for each direction of the field. An element's sites are numbered in the structure's order.", "The listed frequencies are harmonic, at Γ and transverse, with each degenerate set given once. Stability away from Γ wasn't calculated.", "The remaining notes are on the crystal's structure and ground state.", "The measured crystal that matches it was made under high pressure, and may be only metastable at normal pressure.", "The gap in r²SCAN is typically 20 to 30% too narrow, by our tests."], "values": {"static_permittivity": 7.89, "electronic_permittivity": 3.37, "ionic_permittivity": 4.51, "refractive_index": 1.84, "principal_refractive_indices": [1.835, 1.838, 1.838], "birefringence": 0.002, "reflectance_below_the_gap": 0.087, "electronic_polarisability_Å3_per_formula_unit": 8.77, "static_permittivity_tensor": [[7.87, 0, 0], [0, 7.87, 0], [0, 0, 7.92]], "electronic_permittivity_tensor": [[3.38, 0, 0], [0, 3.38, 0], [0, 0, 3.37]], "born_charges_e": [{"site": "Cs1", "mean": 1.14, "tensor": [[1.16, 0, 0], [0, 1.16, 0], [0, 0, 1.08]]}, {"site": "Cs2", "mean": 1.16, "tensor": [[1.2, 0, 0], [0, 1.2, 0], [0, 0, 1.06]]}, {"site": "Mg1", "mean": 1.58, "tensor": [[1.41, 0, 0], [0, 1.41, 0], [0, 0, 1.9]]}, {"site": "Mg2", "mean": 1.86, "tensor": [[1.8, 0, 0], [0, 1.8, 0], [0, 0, 1.97]]}, {"site": "H1", "mean": -1.02, "tensor": [[-0.85, 0, 0], [0, -1.28, 0.19], [0, 0.18, -0.93]]}, {"site": "H2", "mean": -0.95, "tensor": [[-0.93, 0.06, -0.02], [0.06, -0.87, 0.01], [0.02, -0.01, -1.04]]}], "infrared_active_frequencies_cm-1": [57, 68, 122, 158, 187, 401, 531, 670, 680, 728, 841, 874, 974, 1008, 1156, 1205], "permittivity_that_each_adds": [0.03, 0.01, 0.2, 0.19, 0.23, 0.02, 0.71, 1.08, 1.64, 0.0, 0.04, 0.19, 0.09, 0.07, 0.0, 0.0], "other_optical_frequencies_cm-1": [67, 72, 222, 301, 494, 524, 659, 680, 839, 992, 1083, 1219], "highest_polar_longitudinal_frequency_cm-1": 1205}, "structure": {"cell": {"a": 6.232, "c": 22.249}, "sites": [["Cs", "3a", 0, 0, 0], ["Cs", "6c", 0, 0, 0.2132], ["Mg", "3b", 0, 0, 0.5], ["Mg", "6c", 0, 0, 0.3791], ["H", "9e", 0.5, 0, 0], ["H", "18h", 0.1362, 0.8638, 0.5591]], "relaxed_in": "r²SCAN", "starting_structure": "a measured one, of the deuterated compound, from the Crystallography Open Database"}, "ground_state": {"method": "r²SCAN", "program": "dft", "energy_above_hull_meV_per_atom": 0, "magnetic_order": "none"}, "notes_on_the_results": {"notes": ["Of the 4.51 that the ions add to the mean permittivity, 1.64 comes from the vibration at 680 cm⁻¹ (kinetic energy 94% H), 1.08 from that at 670 cm⁻¹ (93% H) and 0.71 from that at 531 cm⁻¹ (98% H). The lowest vibration that adds 0.1 or more is at 122 cm⁻¹ (74% Mg and 20% Cs), and adds 0.20. The polar vibrations' mean frequency, weighted by what each adds and taken over inverse squares, is 348 cm⁻¹. That leaves out those under 122 cm⁻¹, which together add only 0.05.", "The lowest optical vibration's kinetic energy is 97% Cs, and the highest one's 100% H.", "The structure's symmetry forbids piezoelectricity."]}, "run_times": {"this_property": ["r²SCAN DFPT Γ-point phonons, permittivity and Born charges with their ground state (15 atoms, 49 k-points, further k-points of its own for the field's response): 17 s on 16 vCPUs (AMD EPYC)."]}}